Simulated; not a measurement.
{"formula": "La5Si2As2", "space_group": "Cmce", "property": "magnetic ordering temperature, exchange couplings and magnons", "method": {"name": "r²SCAN linear response, with a classical Monte Carlo", "program": "The DFT code and UppASD 6.0.2"}, "notes": ["The spins are turned slightly, with all the electrons free to relax, and the energy is mapped on E = −Σ J e·e over pairs of unit vectors, so a positive J favours parallel spins.", "The Curie–Weiss temperature is much rougher than an ordering temperature, and can have the wrong sign where couplings compete.", "A coupling's neighbours are the number of such pairs that an atom of its first site has, on average.", "An element's sites are numbered as they come in the structure."], "caution": "Some of these results are doubtful; see the notes after them.", "values": {"curie_temperature_K": 44, "mean_field_temperature_K": 60, "curie_weiss_temperature_K": 60, "model_keeps_the_order": true, "magnon_bandwidth_meV": 50, "mean_spins_with_what_they_induce_μB": {"La1": 1.11}, "chief_couplings": [{"pair": "La1–La1", "distance_Å": 5.7, "neighbours": 4, "J_meV": 2.54}, {"pair": "La1–La1", "distance_Å": 8.02, "neighbours": 2, "J_meV": -1.69}, {"pair": "La1–La1", "distance_Å": 8.65, "neighbours": 4, "J_meV": 0.84}, {"pair": "La1–La1", "distance_Å": 8.67, "neighbours": 4, "J_meV": 0.96}, {"pair": "La1–La1", "distance_Å": 11.41, "neighbours": 2, "J_meV": 0.89}, {"pair": "La1–La1", "distance_Å": 11.41, "neighbours": 2, "J_meV": 0.34}, {"pair": "La1–La1", "distance_Å": 11.85, "neighbours": 4, "J_meV": 0.59}, {"pair": "La1–La1", "distance_Å": 11.85, "neighbours": 4, "J_meV": 0.1}, {"pair": "La1–La1", "distance_Å": 16.05, "neighbours": 2, "J_meV": 1.05}]}, "structure": {"cell": {"a": 15.324, "b": 8.023, "c": 8.106}, "sites": [["La", "4a", 0, 0, 0], ["La", "16g", 0.1388, 0.1767, 0.3285], ["Si", "8f", 0, 0.1107, 0.611], ["As", "8d", 0.203, 0, 0]], "relaxed_in": "r²SCAN+rVV10", "starting_structure": "a calculated one from the Alexandria database"}, "ground_state": {"method": "r²SCAN+rVV10", "program": "dft", "energy_above_hull_meV_per_atom": 13, "magnetic_order": "ferromagnetic"}, "notes_on_the_results": {"notes": ["No d or f shell in it has a moment of over 0.25 μB, so the model takes the atoms with the largest moments for its spins. Such moments needn't act as rigid spins, so its temperatures may be far off.", "In this calculation it is a metal. The moment on La2 (0.15 μB) counts as induced, and not as a spin. Induced moments are by Hirshfeld's partitioning.", "All of one atom's couplings add up to: La1 +15.6 meV. The model fades them out between 12 and 24 Å, and each sum is of the faded ones, though the chief couplings are given whole.", "In the model this order is stable against every small turn, so no spiral, canting or other order lies lower. But the DFT code, with all the couplings that its k-mesh gives and none faded out, warned that the order is unstable. So it is doubtful that the order holds, though the model keeps it.", "Moments this small change their size as they turn, which the model leaves out, so the temperatures may be wrong by a factor of two or more. Couplings that oppose this order cancel 38% of those that favour it. The Monte Carlo's figure is sensitive to errors in that share.", "The magnons are from linear spin-wave theory without anisotropy, and the stiffness D of ħω = Dq² is 209 meV Å², the geometric mean of three principal values that run from 120 to 290. That is an exchange stiffness A of 0.37 pJ/m. But the long waves depend too much on distant couplings for that to be given as a value. The higher magnons would be broadened by the electrons' spin flips. The model holds these small moments at a fixed size, so its magnons may be far off.", "The response is on a k-mesh of 216 points, with a smearing of 0.1 eV.", "A metal's distant couplings converge slowly. In our test on 142 metals of up to 16 atoms, by the force theorem, a k-mesh 1.5 times as fine, with the couplings faded out by 36 Å, changed the mean-field temperature by a median 1%. It changed those stiffnesses and magnon speeds that we would give as values by a median 3%, and one in ten by over 14%, and it reversed the order's stability against small turns in 9 of the metals.", "The remaining notes are on the crystal's structure and ground state.", "DFT often gives a metal weak moments that the real one lacks, so this one's may not be real."]}, "run_times": {"this_property": ["r²SCAN single point (18 atoms, 36 k-points, spin-polarised, light settings): 31 s on 4 vCPUs (AMD EPYC).", "r²SCAN single point with exchange couplings (18 atoms, 216 k-points, spin-polarised): 9.8 min on 16 vCPUs (Intel Xeon).", "UppASD, classical Heisenberg Monte Carlo temperature scan with the model's ground state and spin waves (2 spins and 242 couplings per cell, supercells of some thousands of spins): 2.2 min on 2 vCPUs (AMD EPYC).", "Together these used 2.7 vCPU-hours."]}}